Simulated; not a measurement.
{"formula": "Ba8In8O19", "space_group": "Cm", "property": "dielectric response", "method": {"name": "r²SCAN perturbation theory, at 0 K", "program": "dft", "known_error": "In our tests against measurements, in r²SCAN, electronic permittivities of main-group and closed-shell compounds were typically 4% too high (65 crystals), and static ones under 20 were 4% off (85, mostly measured at room temperature)."}, "notes": ["The indices and the reflectance, at normal incidence, hold well below the gap and above the vibrations, and the polarisability is by Clausius and Mossotti's relation. A single permittivity is a mean over directions, and the single index and the reflectance follow from the mean electronic permittivity. The principal indices are listed lowest first, and the birefringence is their spread.", "Tensors have x along a and y in the plane of a and b, and a Born tensor is that of the atom at its site's listed position, with a row for each direction of the field. An element's sites are numbered in the structure's order.", "The listed frequencies are harmonic, at Γ and transverse, with each degenerate set given once. Stability away from Γ wasn't calculated.", "The static permittivity is for a cell that keeps its shape, so it leaves out any part from a piezoelectric strain.", "The remaining notes are on the crystal's structure and ground state.", "The gap of an oxide of Zn, Cd, In or tetravalent Sn in r²SCAN is often half the real one."], "values": {"static_permittivity": 15.7, "electronic_permittivity": 4.39, "ionic_permittivity": 11.3, "refractive_index": 2.1, "principal_refractive_indices": [2.056, 2.11, 2.119], "birefringence": 0.063, "reflectance_below_the_gap": 0.125, "electronic_polarisability_Å3_per_formula_unit": 77.0, "static_permittivity_tensor": [[16.5, 0, 2.9], [0, 13.6, 0], [2.9, 0, 17.0]], "electronic_permittivity_tensor": [[4.23, 0, 0.02], [0, 4.49, 0], [0.02, 0, 4.45]], "born_charges_e": [{"site": "Ba1", "mean": 2.73, "tensor": [[2.56, 0.05, -0.03], [0.12, 2.52, 0.03], [-0.12, 0.2, 3.12]]}, {"site": "Ba2", "mean": 2.6, "tensor": [[2.69, 0.13, -0.13], [0, 2.63, -0.04], [-0.15, -0.14, 2.49]]}, {"site": "Ba3", "mean": 2.73, "tensor": [[2.74, -0.18, -0.13], [0, 2.6, -0.1], [-0.13, -0.07, 2.86]]}, {"site": "Ba4", "mean": 2.55, "tensor": [[2.82, -0.01, -0.1], [-0.13, 2.24, 0.13], [-0.08, 0.02, 2.58]]}, {"site": "In1", "mean": 2.81, "tensor": [[2.77, 0, 0.01], [0, 3.27, 0], [0.56, 0, 2.39]]}, {"site": "In2", "mean": 2.91, "tensor": [[2.64, 0, 0.38], [0, 3.26, 0], [0.05, 0, 2.82]]}, {"site": "In3", "mean": 2.27, "tensor": [[1.83, 0, 0.06], [0, 2.77, 0], [0.51, 0, 2.21]]}, {"site": "In4", "mean": 2.34, "tensor": [[1.68, 0, 0.41], [0, 2.82, 0], [-0.02, 0, 2.52]]}, {"site": "In5", "mean": 3.5, "tensor": [[3.52, -0.12, -0.08], [0.26, 3.53, -0.24], [-0.03, 0.43, 3.45]]}, {"site": "In6", "mean": 3.5, "tensor": [[3.5, 0.19, 0.01], [-0.2, 3.54, 0.29], [0, -0.4, 3.46]]}, {"site": "O1", "mean": -2.39, "tensor": [[-2.81, 0, -0.63], [0, -2.06, 0], [-0.68, 0, -2.31]]}, {"site": "O2", "mean": -2.3, "tensor": [[-1.82, 0, -0.33], [0, -2.22, 0], [-0.19, 0, -2.87]]}, {"site": "O3", "mean": -2.36, "tensor": [[-3.11, 0, -0.55], [0, -2.21, 0], [-0.72, 0, -1.75]]}, {"site": "O4", "mean": -2.45, "tensor": [[-2.93, -0.06, 0.06], [-0.06, -2.04, -0.01], [0.06, 0.01, -2.38]]}, {"site": "O5", "mean": -2.46, "tensor": [[-2.93, -0.03, 0.08], [-0.04, -2.04, 0.04], [0, 0.06, -2.39]]}, {"site": "O6", "mean": -2.31, "tensor": [[-2.11, 0.45, 0.12], [0.27, -2.83, -0.17], [0.13, -0.16, -1.99]]}, {"site": "O7", "mean": -2.44, "tensor": [[-1.92, -0.46, 0.21], [-0.37, -3.04, 0.52], [0.34, 0.86, -2.37]]}, {"site": "O8", "mean": -2.4, "tensor": [[-2.46, -0.1, 0.05], [-0.08, -2.07, 0.02], [0.07, 0, -2.68]]}, {"site": "O9", "mean": -2.5, "tensor": [[-2.27, 0, 0.04], [0.01, -2.0, 0], [0.08, -0.03, -3.24]]}, {"site": "O10", "mean": -2.26, "tensor": [[-2.03, -0.26, 0.13], [-0.13, -2.83, 0.22], [0.05, 0.33, -1.94]]}, {"site": "O11", "mean": -2.43, "tensor": [[-1.78, 0.25, 0.1], [0.13, -3.02, -0.62], [0.02, -1.0, -2.49]]}], "infrared_active_frequencies_cm-1": [56, 58, 68, 70, 73, 74, 78, 79, 84, 84, 86, 88, 89, 90, 92, 92, 93, 95, 100, 103, 104, 110, 112, 118, 120, 125, 126, 130, 130, 133, 135, 136, 140, 141, 142, 146, 149, 150, 159, 162, 162, 164, 171, 175, 181, 183, 190, 196, 204, 210, 211, 215, 219, 223, 227, 228, 229, 235, 236, 239, 241, 245, 254, 256, 262, 263, 268, 271, 273, 275, 277, 285, 285, 291, 298, 308, 325, 337, 355, 362, 362, 374, 385, 387, 468, 470, 477, 505, 509, 515, 520, 540, 543, 565, 570, 570, 577, 598, 613, 629, 644, 645], "permittivity_that_each_adds": [0.0, 0.0, 0.04, 0.01, 0.48, 0.0, 0.02, 0.01, 0.0, 0.05, 0.05, 0.0, 0.01, 0.0, 0.24, 0.02, 0.01, 0.22, 0.0, 0.0, 0.01, 0.11, 0.0, 0.63, 0.01, 0.0, 0.18, 0.46, 0.0, 0.23, 0.11, 0.01, 0.03, 0.28, 0.03, 0.2, 0.34, 0.44, 0.03, 0.03, 0.0, 0.0, 0.05, 0.05, 0.55, 0.04, 0.14, 0.0, 0.01, 0.07, 0.0, 0.01, 0.0, 0.12, 0.08, 0.11, 0.07, 0.68, 0.15, 0.32, 0.05, 0.13, 1.26, 1.13, 0.17, 0.03, 0.16, 0.25, 0.02, 0.01, 0.09, 0.0, 0.06, 0.1, 0.02, 0.07, 0.01, 0.06, 0.09, 0.0, 0.05, 0.01, 0.0, 0.0, 0.04, 0.1, 0.0, 0.05, 0.1, 0.08, 0.01, 0.13, 0.04, 0.15, 0.0, 0.06, 0.01, 0.02, 0.01, 0.0, 0.0, 0.0], "other_optical_frequencies_cm-1": [], "highest_polar_longitudinal_frequency_cm-1": 647}, "structure": {"cell": {"a": 8.632, "b": 16.593, "c": 8.498, "beta": 91.66}, "sites": [["Ba", "4b", 0, 0.1372, 0], ["Ba", "4b", -0.0008, 0.36, 0.5024], ["Ba", "4b", 0.0183, 0.3614, 0.9884], ["Ba", "4b", 0.0235, 0.1454, 0.4871], ["In", "2a", 0.2398, 0, 0.7801], ["In", "2a", 0.3007, 0, 0.2261], ["In", "2a", 0.7503, 0, 0.3308], ["In", "2a", 0.8013, 0, 0.6852], ["In", "4b", 0.2585, 0.2526, 0.2419], ["In", "4b", 0.2576, 0.2527, 0.7441], ["O", "2a", 0.0053, 0, 0.8278], ["O", "2a", 0.365, 0, 0.9926], ["O", "2a", 0.5077, 0, 0.3554], ["O", "4b", 0.0074, 0.2412, 0.7469], ["O", "4b", 0.008, 0.2595, 0.2471], ["O", "4b", 0.2162, 0.1133, 0.2605], ["O", "4b", 0.2198, 0.3883, 0.7602], ["O", "4b", 0.2604, 0.2583, 0.4926], ["O", "4b", 0.2619, 0.243, 0.9933], ["O", "4b", 0.275, 0.1144, 0.702], ["O", "4b", 0.2832, 0.39, 0.2181]], "relaxed_in": "r²SCAN", "starting_structure": "a calculated one from the Materials Project"}, "ground_state": {"method": "r²SCAN", "program": "dft", "energy_above_hull_meV_per_atom": 15, "magnetic_order": "none"}, "notes_on_the_results": {"notes": ["Of the 11.3 that the ions add to the mean permittivity, 1.26 comes from the vibration at 254 cm⁻¹ (kinetic energy 88% O and 12% In) and 1.13 from that at 256 cm⁻¹ (83% O and 14% In). The lowest vibration that adds 0.1 or more is at 73 cm⁻¹ (47% In, 39% Ba and 14% O), and adds 0.48. The polar vibrations' mean frequency, weighted by what each adds and taken over inverse squares, is 157 cm⁻¹.", "The lowest optical vibration's kinetic energy is 52% Ba and 42% In, and the highest one's 98% O."]}, "run_times": {"this_property": ["r²SCAN DFPT Γ-point phonons, permittivity and Born charges with their ground state (35 atoms, 32 k-points, further k-points of its own for the field's response): 4.5 min on 16 vCPUs (AMD EPYC)."]}}